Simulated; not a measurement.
{"formula": "Mg2CoRh5B2", "space_group": "P4/mbm", "property": "dilute substitutional solute", "of": {"solute": "Si"}, "method": {"name": "r²SCAN supercell, relaxed in a fixed cell and corrected for its strain", "program": "dft", "known_error": "In pure non-magnetic metals, plain r²SCAN missed 22 measured heats of solution by 0.13 eV on average and up to 0.5, 32 changes of volume by 0.6 Å³ and up to 3.8, with transition metals' the worst, and 18 bindings with a vacancy by 0.07 eV and up to 0.2, and all three heats at saturation were 0.3 to 0.7 eV too high; no compound was checked; no magnet was checked in this functional."}, "notes": ["An element's sites are numbered in the order in which the structure lists them.", "The remaining notes are on the crystal's structure and ground state.", "r²SCAN can give a metal moments that are too large, or that the real one lacks, and can choose the wrong order."], "caution": "Some of these results are doubtful; see the notes after them.", "values": {"replaces": "Co", "heat_of_solution_from_its_element_eV": -3.07, "chemical_potential_of_the_replaced_atom_for_that_heat_from_its_element_eV": -0.5, "heat_of_solution_at_saturation_eV": -0.16, "change_of_volume_Å3_per_solute_atom": -2.5}, "structure": {"cell": {"a": 9.312, "c": 2.901}, "sites": [["Mg", "4g", 0.1761, 0.6761, 0], ["Co", "2a", 0, 0, 0], ["Rh", "2c", 0, 0.5, 0.5], ["Rh", "8j", 0.0712, 0.2151, 0.5], ["B", "4g", 0.3734, 0.8734, 0]], "relaxed_in": "r²SCAN", "starting_structure": "a calculated one from the Materials Cloud three-dimensional crystals database, as copied in the data set Massive Atomic Diversity"}, "ground_state": {"method": "r²SCAN", "program": "dft", "energy_above_hull_meV_per_atom": 0, "magnetic_order": "ferromagnetic"}, "notes_on_the_results": {"notes": ["One atom of Si took the place of one of Co or B or Mg or Rh in a ferromagnetic supercell of 80 atoms that repeats every 11.0 Å, and the atoms were relaxed in the fixed cell. Each of five unlike sites was calculated.", "Its heat of solution on Co is −3.07 eV, counted from Si (space group Fd-3m), so dissolving it gives off heat. That is for the growth of the host that favours the solute most, with a chemical potential, counted from the element at 0 K, of −0.50 eV for Co, in equilibrium with elemental Rh, solid Mg₂Rh₅B₃ (structure by analogy) and solid Mg₃Rh₅B₂ from the Materials Project. The heat would be −1.58 eV on B, −0.60 eV on Mg, 0.56 eV on Rh2 and 1.17 eV on Rh1, in the growth that favours each. So those differences needn't be site preferences. The Si prefers the site of Co to that of B by 2.07 eV where the host is grown poorest in Co, the site of Co to that of B by 0.99 eV where it is poorest in B, the site of Co to that of B by 1.62 eV where it is poorest in Mg, and the site of Co to that of B by 1.94 eV where it is poorest in Rh. At saturation the heat on Co is −0.16 eV, with chemical potentials, counted from the elements at 0 K, of −2.91 eV for Si and −0.50 eV for Co, in equilibrium with solid Mg₂Rh₅SiB₂ from OQMD. That heat depends on how stable solid Mg₂Rh₅SiB₂ really is, for which only a predicted structure was used. With little or no cost even then, it may dissolve far beyond the dilute limit, or form a compound that isn't listed.", "With the Si on Co, relaxing moves the nearest atoms: 8 Rh by 0.05 Å inwards; 2 Co by 0.05 Å outwards. The Si stays on the site, and as nearest neighbours has 8 Rh at 2.52 Å and 2 Co at 2.95 Å. By the cell's stress and the host's bulk modulus, each atom of Si would shrink the crystal by 2.5 Å³, or 20% of a mean atom's volume. The Si has next to no moment. It changes the crystal's net moment by −4.33 μB.", "On B the Si would change the volume by +9.5 Å³, and has 6 Rh at 2.26 to 2.30 Å and 1 Mg at 2.65 Å. On Mg it would change the volume by −0.9 Å³, ends 0.57 Å off the site, and has 6 Rh at 2.47 to 2.62 Å, 2 B at 2.61 to 2.74 Å and 2 Mg at 2.95 Å. On Rh2 it would change the volume by −0.4 Å³, and has 2 B at 2.31 Å, 2 Co at 2.44 Å and 2 Rh at 2.61 to 2.68 Å. On Rh1 it would change the volume by +1.5 Å³, and has 4 B at 2.28 Å and 4 Rh at 2.51 Å.", "No site between the atoms was calculated. Each cell was relaxed again after the Si had been pushed 0.3 Å off its place, so that no symmetry could hold it. That lowered the cell's energy by 0.04 eV for the lone Si on Mg, and the results above are for that form. A lower form may still have been missed. Zero-point motion and the entropy of vibrations are left out."]}, "run_times": {"this_property": ["Choice of a supercell: 3 s on 16 vCPUs (AMD EPYC).", "r²SCAN single point, 8 runs (spin-polarised): from 53 s (20 atoms, 768 k-points) to 16 min (80 atoms, 192 k-points) on 16 vCPUs (Intel Xeon), summing to 59 min.", "r²SCAN single point (80 atoms, 192 k-points, spin-polarised): 13 min on 32 vCPUs (Intel Xeon).", "r²SCAN relaxation in a fixed cell, 16 runs (80 atoms, 3×3×3 k-mesh, spin-polarised): from 64 s to 15 min (both of those: 5 steps) on 16 vCPUs, summing to 87 min.", "Together these used 46 vCPU-hours.", "Its runs, timed or not, include those on the perfect crystal, but not any shared ones behind its elements' energies and its competing phases."]}}